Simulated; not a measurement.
{"formula": "Ba3Sr2CaO6", "space_group": "C2/m", "property": "refractive index and optical absorption", "method": {"name": "r²SCAN by independent particles, moved to HSE06's gap, without excitons, local fields, phonons or spin–orbit coupling", "program": "dft", "known_error": "In our tests on 54 crystals with direct gaps over 1.2 eV, it missed the refractive index measured below the gap by 3% on average, while Abbe numbers were about a quarter too high, and absorption near the edge was often only half the measured."}, "notes": ["The onsets share the error of HSE06's gap. In our tests on 150 semiconductors to which it gave 1 to 4 eV, HSE06 missed the measured gap by 0.3 eV on average, and was up to about 1 eV too narrow in ionic ones.", "Coordinates of k are in the reciprocal axes of the conventional cell.", "The remaining notes are on the crystal's structure and ground state.", "The gap in r²SCAN is typically 20 to 30% too narrow, by our tests."], "structure": {"cell": {"a": 6.465, "b": 11.194, "c": 6.517, "beta": 109.3}, "sites": [["Ba", "2a", 0, 0, 0], ["Ba", "4g", 0, 0.3344, 0], ["Sr", "4h", 0, 0.167, 0.5], ["Ca", "2d", 0, 0.5, 0.5], ["O", "4i", 0.2537, 0, 0.7302], ["O", "8j", 0.2376, 0.3387, 0.7288]], "relaxed_in": "r²SCAN", "starting_structure": "a calculated one from the Alexandria database"}, "values": {"refractive_index_at_long_wavelengths": 1.89, "electronic_permittivity": 3.58, "refractive_index_at_589_nm": 1.93, "birefringence_at_long_wavelengths": 0.003, "birefringence_at_589_nm": 0.005, "abbe_number": 30, "onset_of_direct_absorption_at_1_per_μm_eV": 3.98, "onset_above_band_gap_eV": 0.03, "onset_of_direct_absorption_at_10_per_μm_eV": 4.83, "direct_absorption_at_589_nm_per_μm": 0, "efficiency_of_an_ideal_solar_cell_0.5_μm_thick_by_direct_absorption_percent": 0.0}, "ground_state": {"method": "r²SCAN", "program": "dft", "energy_above_hull_meV_per_atom": 54, "magnetic_order": "none"}, "notes_on_the_results": {"notes": ["Every transition is moved up by 0.98 eV, which makes the least direct gap 3.95 eV, as in HSE06. That is also its band gap.", "The transition across r²SCAN's least direct gap, at the zone-boundary point k = (0.5, 0.5, −0.5), is weak: its Kane energy 2|p|²/m is 0.48 eV, as a mean over polarisations. The first transition at that point whose mean Kane energy is 1 eV or more lies 2.99 eV higher.", "The polarisations' onsets lie close together: their spread, from where one reaches 1 per μm to where all do, is 0.07 eV.", "Up to 11 eV, the mean ε₂, smoothed, has peaks of 4.9 at 8.7 eV and 5.2 at 9.9 eV."]}, "run_times": {"this_property": ["HSE06 single point with band energies (12 atoms, 36 k-points, bands at 4 k-points): 27 s on 16 vCPUs (AMD EPYC).", "r²SCAN single point with independent-particle optics, 2 runs (12 atoms, 84 k-points): 21 s (1 k-point for the optics, 52 empty bands) and 8.9 min (75 empty bands) on 4 vCPUs (AMD EPYC).", "Together these used 44 vCPU-minutes."]}}